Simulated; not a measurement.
{"formula": "Ag2FeGeS4", "space_group": "I-4", "property": "altermagnetism and spin splitting", "method": {"name": "r²SCAN", "program": "dft", "known_error": "Its classing of a given order agreed with a second analysis for all 137 antiferromagnets in our tests, so it is as sure as the calculated order and structure."}, "notes": ["These values belong to the calculated collinear order, which may well not be the real one, and another order would have others.", "In the calculated order, spins are opposed in half of the Fe–Fe pairs at 5.69 Å and in half at 6.65 Å. The real crystal's pattern can be another.", "The remaining notes are on the crystal's structure and ground state.", "r²SCAN can choose the wrong magnetic order, or give one to a crystal that really has none."], "caution": "The crystal's structure or ground state is in some doubt; see the notes after the results.", "structure": {"cell": {"a": 5.688, "c": 10.59}, "sites": [["Ag", "2a", 0, 0, 0], ["Ag", "2c", 0, 0.5, 0.25], ["Fe", "2b", 0, 0, 0.5], ["Ge", "2d", 0, 0.5, 0.75], ["S", "8g", 0.2086, 0.2564, 0.6264]], "relaxed_in": "r²SCAN", "starting_structure": "a calculated one from the Open Quantum Materials Database"}, "values": {"is_altermagnet": false, "largest_spin_moment_within_a_sphere_μB": 3.25}, "ground_state": {"method": "r²SCAN", "program": "dft", "energy_above_hull_meV_per_atom": 0, "magnetic_order": "antiferromagnetic"}, "notes_on_the_results": {"notes": ["It isn't an altermagnet, since a translation takes one spin's atoms to the other's, which makes the two spins' bands the same at every k-point. None of the orders that were searched is one.", "The remaining notes are on the crystal's structure and ground state.", "Without a U, the gap in r²SCAN of a compound with moments on an open d shell can be several times too narrow."]}}